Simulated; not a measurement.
{"formula": "LiAcPuTe3", "space_group": "P2_1/m", "property": "Bader charges", "method": {"name": "r²SCAN+rVV10, with Bader's analysis of the density", "program": "our DFT code", "known_error": "In our tests on over 100 crystals, our DFT code's and VASP's mean charges of an element differed by 0.01 e in the median, and by about 0.3 e at most, in perchlorates, where our DFT code's match a calculation with all the electrons."}, "notes": ["Sites are numbered by element in the order of the structure's list, and are given only where an element's atoms differ by 0.05 e or more.", "A Bader charge is not an oxidation state: in a salt it's usually smaller, and in an alloy it also counts how the atoms share the space.", "Our own script averages the atoms' charges, and gives any maximum of the density on a bond between two like atoms of a non-metal or metalloid to those atoms.", "The values leave out spin–orbit coupling.", "The remaining notes are on the crystal's structure and ground state.", "A partly filled 5f shell has several states in r²SCAN, and a calculation can end in one that is up to 0.1 eV per atom above the lowest, with another gap and another ranking of the magnetic orders.", "With spin–orbit coupling a gap in r²SCAN+rVV10 is usually too narrow, so it needn't be nearer the real one than the gap without.", "r²SCAN+rVV10 can choose the wrong magnetic order, or give one to a crystal that really has none."], "caution": "The crystal's structure or ground state is in some doubt; see the notes after the results.", "values": {"mean_charges_e": {"Li": 0.87, "Ac": 1.86, "Pu": 1.39, "Te": -1.37}, "charges_of_unlike_sites_e": {"Te1": -1.37, "Te2": -1.29, "Te3": -1.46}, "mean_basin_volumes_Å3": {"Li": 3.8, "Ac": 27.9, "Pu": 24.4, "Te": 46.8}}, "structure": {"cell": {"a": 9.253, "b": 4.46, "c": 9.825, "beta": 103.56}, "sites": [["Li", "2e", 0.0882, 0.25, 0.0878], ["Ac", "2e", 0.1848, 0.25, 0.7319], ["Pu", "2e", 0.667, 0.25, 0.6598], ["Te", "2e", 0.0969, 0.25, 0.3697], ["Te", "2e", 0.5688, 0.25, 0.3251], ["Te", "2e", 0.7802, 0.25, 0.9966]], "relaxed_in": "r²SCAN+rVV10", "starting_structure": "a calculated one from the Alexandria database"}, "ground_state": {"method": "r²SCAN+rVV10", "program": "our DFT code", "energy_above_hull_meV_per_atom": 43, "magnetic_order": "antiferromagnetic"}, "notes_on_the_results": {"notes": ["The remaining notes are on the crystal's structure and ground state.", "The ground state's moments on plutonium are the spins alone, without the orbital moments that spin–orbit coupling brings. The real moments on plutonium, and their order, may be quite different, or they may vanish.", "In r²SCAN+rVV10, a gap as narrow as this crystal's is often half the real one, or less."]}, "run_times": {"this_property": ["Our DFT code, r²SCAN+rVV10 single point with Bader charges (24 atoms, 140 k-points, spin-polarised): 8.0 min on 16 vCPUs (Intel Xeon)."]}}